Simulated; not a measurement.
{"formula": "GaI2", "space_group": "R3c", "property": "orbital make-up of the electronic states", "method": {"name": "r²SCAN+rVV10, with Löwdin's projections of the states", "program": "our DFT code", "known_error": "In our tests on 61 crystals, our DFT code and VASP agreed within 0.05 eV on a centre and 1 point on a share nine times in ten, but another choice of orbitals often changes a share by 10 to 60% of itself, and typically moves a centre by 0.1 eV, or by 0.3 for an early metal's d and 0.7 for a metal's p."}, "notes": ["Our DFT code projects the states on free atoms' orbitals, made orthogonal by Löwdin's method, and our own script averages over energy, so counts and shares are approximate.", "A shell's centre is the mean energy of the middle 80% of its filled states, over all its element's atoms, and its marks are the means around their 10% and 90% points. Its count includes its share of the bonds, so a formally empty shell has one too.", "Energies are from the valence-band top, and states are counted down to −17 eV. A shell may have gaps between its marks, so its centre is a mean and needn't be a level. Weight in a distant band can pull a mark far out, and the centre too.", "The shares of the highest filled and the lowest empty state are means over any states that are degenerate with them. Those within 0.3 eV can differ, since a flatter band nearby can outweigh that state.", "The rest of the states lies in shells that aren't named, such as most elements' outer s, or in no orbital, as between the atoms.", "These states are calculated without spin–orbit coupling, which would split I 5p.", "The remaining notes are on the crystal's structure and ground state.", "A real form can lie above another if it is made at high pressure or temperature. DFT can also misrank two forms, as r²SCAN puts rutile above anatase, and hcp Co above bcc.", "The gap of a halide in r²SCAN+rVV10 is typically 25 to 35% too narrow, by our tests."], "structure": {"cell": {"a": 25.233, "c": 7.542}, "sites": [["Ga", "18b", -0.0016, 0.1936, 0], ["Ga", "18b", 0.0125, 0.1626, 0.4968], ["I", "18b", -0.0037, 0.0943, 0.8958], ["I", "18b", 0.0774, 0.4053, 0.4047], ["I", "18b", 0.0784, 0.5098, 0.8441], ["I", "18b", 0.1674, 0.4117, 0.8826]], "relaxed_in": "r²SCAN+rVV10", "starting_structure": "a measured one from the Crystallography Open Database"}, "values": {"filled_shells": {"Ga 4s": {"electrons_per_atom": 1.5, "centre_eV": -4.23, "lower_mark_eV": -9.0, "upper_mark_eV": -0.3}, "Ga 4p": {"electrons_per_atom": 1.4, "centre_eV": null, "lower_mark_eV": null, "upper_mark_eV": -1.5}, "I 5p": {"electrons_per_atom": 5.1, "centre_eV": -1.76, "lower_mark_eV": -4.0, "upper_mark_eV": -0.5}}, "shares_within_0.3_eV_of_the_valence_band_top_percent": {"I 5p": 71, "Ga 4s": 26, "Ga 4p": 1, "the rest": 1}, "shares_within_0.3_eV_of_the_conduction_band_bottom_percent": {"I 5p": 45, "Ga 4s": 40, "Ga 4p": 7, "the rest": 8}, "shares_of_the_highest_filled_state_percent": {"I 5p": 73, "Ga 4s": 26, "Ga 4p": 1, "the rest": 1}, "shares_of_the_lowest_empty_state_percent": {"I 5p": 43, "Ga 4s": 40, "Ga 4p": 9, "the rest": 9}}, "ground_state": {"method": "r²SCAN+rVV10", "program": "our DFT code", "energy_above_hull_meV_per_atom": 14, "magnetic_order": "none"}, "notes_on_the_results": {"notes": ["Part of Ga 4p lies far down, among the s bands, which pull its lower mark down to −12.1 eV, and can pull its centre too, which comes out at −4.72 eV, so neither is given as a value.", "The remaining notes are on the crystal's structure and ground state.", "The crystal lies 14 meV per atom above another structure of this formula, one built by analogy with a form of GaIBr, in space group C2/m."]}, "run_times": {"this_property": ["Our DFT code, r²SCAN+rVV10 single point with density of states (36 atoms, 4×4×4 k-mesh, 8×8×8 k-mesh for the density of states): 23 min on 16 vCPUs (Intel Xeon)."]}}